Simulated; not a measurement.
{"formula": "RbYPuCl6", "space_group": "P-31c", "property": "refractive index and optical absorption", "method": {"name": "r²SCAN+rVV10 by independent particles, moved to HSE06's gap, without excitons, local fields, phonons or spin–orbit coupling", "program": "dft", "known_error": "We have no test on magnets, and in our tests on 54 other crystals with direct gaps over 1.2 eV, it missed the refractive index measured below the gap by 3% on average."}, "notes": ["Spin–orbit coupling, which is left out, splits a partly filled f shell, and may change the gap and this spectrum markedly.", "The onsets share the error of HSE06's gap. We have no test on such magnets, and in our tests on four magnetic dioxides of actinides HSE06 missed the measured gap by 0.3 eV on average.", "The remaining notes are on the crystal's structure and ground state.", "A partly filled 5f shell has several states in r²SCAN, and a calculation can end in one that is up to 0.1 eV per atom above the lowest, with another gap and another ranking of the magnetic orders.", "r²SCAN puts the filled 5f levels of plutonium too high and the empty ones too low, so the real gap may be much wider than r²SCAN's, as it was by 1.5 to 2 eV in our tests of three dioxides.", "The ground state's two gaps alone don't show whether spin–orbit coupling has inverted the bands.", "With spin–orbit coupling a gap in r²SCAN+rVV10 is usually too narrow, unless the bands are inverted, so it needn't be nearer the real one than the gap without.", "r²SCAN+rVV10 can choose the wrong magnetic order, or give one to a crystal that really has none."], "caution": "Some of these results are doubtful; see the notes after them.", "values": {"refractive_index_at_long_wavelengths": 1.83, "electronic_permittivity": 3.35, "refractive_index_at_589_nm": 1.51, "refractive_index_at_589_nm_by_polarisation": {"across c": 1.53, "along c": 1.67}, "birefringence_at_long_wavelengths": 0.208, "birefringence_at_589_nm": 0.146, "abbe_number": null, "onset_of_direct_absorption_at_1_per_μm_eV": 1.83, "onset_above_band_gap_eV": 0.04, "onset_of_direct_absorption_at_10_per_μm_eV": 1.9, "direct_absorption_at_589_nm_per_μm": 16, "efficiency_of_an_ideal_solar_cell_0.5_μm_thick_by_direct_absorption_percent": 24.6}, "structure": {"cell": {"a": 7.22, "c": 13.25}, "sites": [["Rb", "2b", 0, 0, 0], ["Y", "2c", "1/3", "2/3", 0.25], ["Pu", "2d", "2/3", "1/3", 0.25], ["Cl", "12i", 0.0199, 0.3827, 0.1346]], "relaxed_in": "r²SCAN+rVV10", "starting_structure": "a calculated one from the Alexandria database"}, "ground_state": {"method": "r²SCAN+rVV10", "program": "dft", "energy_above_hull_meV_per_atom": 64, "magnetic_order": "ferromagnetic", "kind_of_order_is_decided_in_this_method": false}, "notes_on_the_results": {"notes": ["Every transition is moved up by 1.09 eV, which makes the least direct gap 1.79 eV, as in HSE06. That is also its band gap, to within 0.02 eV.", "The transition across r²SCAN+rVV10's least direct gap, at M, is forbidden or nearly so: its Kane energy 2|p|²/m is under 0.01 eV. No transition at that point up to 3.0 eV higher has a mean Kane energy of 1 eV.", "The polarisations' onsets lie close together: their spread, from where one reaches 1 per μm to where all do, is 0.04 eV.", "Up to 9 eV, the mean ε₂, smoothed by 0.1 eV, has peaks of 3.2 at 2.0 eV, 1.6 at 2.6 eV, 0.27 at 5.2 eV and 4.3 at 7.6 eV.", "Light of 589 nm lies above the direct gap, so the index there is the real part of a complex one, which we haven't tested and which can change fast with the wavelength. The mean index doesn't rise from 656 nm to 486, where it is 2.72 and 1.67, so it has no Abbe number.", "Sunlight (AM1.5G) offers 20.1 mA/cm² above the band gap of 1.78 eV, of which a film 500 nm thick on a mirror, with no reflection at its front, absorbs 18.0. With only the radiative loss of a perfect absorber with that gap, a film's efficiency would be 24.6%. That is as uncertain as the absorption near the edge.", "The shift exceeds the gap that it corrects, so the strength of the absorption near the edge is uncertain. Where that absorption is strong, the index is uncertain too, even at long wavelengths. In a magnet one shift for all transitions is crude, and those within an ion's own shell, which colour many such crystals, are missing. With Pu, spin–orbit coupling could lower the edge by anything from almost nothing to about 1.2 eV, and no value from this spectrum is corrected for that. If p, d or f levels of Pu form a band edge, spin–orbit coupling mixes them, which can brighten a weak or forbidden transition, though not one that parity forbids. r²SCAN+rVV10 misplaces the f levels of Pu, so the transitions from or to them are unreliable.", "The remaining notes are on the crystal's structure and ground state.", "The ground state's moments on plutonium are the spins alone, without the orbital moments that spin–orbit coupling brings. The real moments on plutonium, and their order, may be quite different, or they may vanish.", "The magnetic order is undecided, since the lowest states are too close to rank with confidence. The spins lie 7.2 Å or more apart and hardly couple, so they would be paramagnetic at all but the lowest temperatures."]}, "run_times": {"this_property": ["HSE06 single point with band energies (18 atoms, 18 k-points, bands at 3 k-points, spin-polarised): 7.5 min on 16 vCPUs (Intel Xeon).", "HSE06 single point with band energies (18 atoms, 18 k-points, bands at 3 k-points, spin-polarised): 5.3 min on 32 vCPUs (Intel Xeon).", "PBEsol+U single point, 2 runs (18 atoms, 2×2×2 k-mesh, spin-polarised): 21 to 28 s each on 4 vCPUs (Intel Xeon).", "PBEsol+U search for the lowest filling of the orbitals (18 atoms, 2×2×2 k-mesh, spin-polarised, light settings): 60 s on 4 vCPUs (Intel Xeon).", "r²SCAN+rVV10 single point with independent-particle optics, 2 runs (18 atoms, 75 k-points, spin-polarised): 85 s (1 k-point for the optics, 64 empty bands) and 7.5 min (137 empty bands, k·p interpolation between the k-points) on 16 vCPUs.", "Together these used 7.3 vCPU-hours."]}}